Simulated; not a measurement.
{"formula": "ThH2Po", "space_group": "Pmmn", "property": "refractive index and optical absorption", "method": {"name": "r²SCAN by independent particles, moved to HSE06's gap, without excitons, local fields, phonons or spin–orbit coupling", "program": "dft", "known_error": "In our test on PbTe, whose gap spin–orbit coupling nearly closes, this method falsely made it a solar cell of 28% efficiency."}, "notes": ["If p, d or f levels of Po form a band edge, spin–orbit coupling mixes them, which can brighten a weak or forbidden transition, though not one that parity forbids, and can shrink the spread between polarisations.", "The onsets share the error of HSE06's gap. We have no test against measurement on compounds of Po or At, and in our tests on 56 of Tl, Pb or Bi, HSE06 without spin–orbit coupling missed the measured gap by 0.5 eV on average, and was usually too wide.", "The remaining notes are on the crystal's structure and ground state.", "Nearly all the compounds of Po from which the hull is built are copies of like elements' compounds, so a missing competing phase is likelier than usual.", "The ground state's two gaps alone don't show whether spin–orbit coupling has inverted the bands.", "Without spin–orbit coupling, the gap in r²SCAN of a compound of Pb, Bi or Po can be far wider than the real one, as it is in PbTe and Bi₂Te₃.", "With spin–orbit coupling a gap in r²SCAN is usually too narrow, unless the bands are inverted, so it needn't be nearer the real one than the gap without."], "caution": "Some of these results are doubtful; see the notes after them.", "values": {"refractive_index_at_long_wavelengths": 3.65, "electronic_permittivity": 13.3, "refractive_index_at_589_nm": 4.86, "refractive_index_at_589_nm_by_polarisation": {"along a": 4.31, "along b": 4.53, "along c": 5.65}, "birefringence_at_long_wavelengths": 0.426, "birefringence_at_589_nm": 1.345, "abbe_number": null, "onset_of_direct_absorption_at_1_per_μm_eV": 1.42, "onset_above_band_gap_eV": 0.57, "onset_of_direct_absorption_at_10_per_μm_eV": 2.17, "direct_absorption_at_589_nm_per_μm": 5.7, "efficiency_of_an_ideal_solar_cell_0.5_μm_thick_by_direct_absorption_percent": 19.5}, "structure": {"origin_choice": 2, "cell": {"a": 4.036, "b": 6.242, "c": 5.592}, "sites": [["Th", "2a", 0.25, 0.25, 0.1254], ["H", "4e", 0.25, 0.5602, 0.8977], ["Po", "2b", 0.25, 0.75, 0.3807]], "relaxed_in": "r²SCAN", "starting_structure": "a guess, made by putting other elements into another crystal's structure, with its cell estimated from like compounds, by learned potentials and a fit to DFT's volumes"}, "ground_state": {"method": "r²SCAN", "program": "dft", "energy_above_hull_meV_per_atom": 0, "magnetic_order": "none"}, "notes_on_the_results": {"notes": ["Spin–orbit coupling takes much of HSE06's gap, so this spectrum, which lacks it, may be far from the real one.", "Every transition is moved up by 0.06 eV, which makes the least direct gap 0.85 eV, as in HSE06. That is also its band gap.", "The transition across r²SCAN's least direct gap, at Γ, is weak: its Kane energy 2|p|²/m is 0.38 eV, as a mean over polarisations (0.00 along a, 1.1 along b and 0.00 along c). The first transition at that point whose mean Kane energy is 1 eV or more lies 0.71 eV higher.", "Direct absorption that is under 1 per μm, but can still matter in a thick piece, begins at the least direct gap of 0.85 eV.", "Some polarisation reaches 1 per μm at 0.93 eV, and at 1.82 eV all of them do, a spread of 0.89 eV. By axis, it is first reached at 1.28 eV along a, 0.93 eV along b and 1.82 eV along c.", "Up to 8 eV, the mean ε₂, smoothed by 0.1 eV, has a peak of 21 at 3.1 eV.", "Light of 589 nm lies above the direct gap, so the index there is the real part of a complex one, which we haven't tested and which can change fast with the wavelength. The mean index rises by 0.3992 from 656 to 486 nm, for an Abbe number of 9.7, which doesn't count, since the crystal absorbs at or near those wavelengths.", "Sunlight (AM1.5G) offers 52.2 mA/cm² above the band gap of 0.85 eV, of which a film 500 nm thick on a mirror, with no reflection at its front, absorbs 37.8. With only the radiative loss of a perfect absorber with that gap, a film's efficiency would be 19.5%.", "Spin–orbit coupling, which is left out, narrows the least direct gap by 0.31 eV, and may move the onsets by as much. The absorption at 589 nm could then be much stronger. A solar cell's efficiency could be far from this one.", "Spin–orbit coupling may invert these bands, which would make this spectrum's edge false."]}, "run_times": {"this_property": ["HSE06 single point with band energies (8 atoms, 128 k-points, bands at 2 k-points): 15 s on 16 vCPUs (AMD EPYC).", "r²SCAN single point with independent-particle optics, 2 runs (8 atoms, 240 k-points): 21 s (1 k-point for the optics, 36 empty bands) and 3.3 min (53 empty bands, k·p interpolation between the k-points) on 4 vCPUs.", "Together these used 19 vCPU-minutes."]}}